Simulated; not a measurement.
{"material": "amorphous Sr₀.₈Hf₀.₂O₁.₂ on GaN", "family": "amorphous insulators on GaN and silicon carbide", "design": {"channel": "GaN", "host": "Sr", "guest": "Hf", "share": 0.2, "nitrogen": 0}, "what": "one cell of amorphous Sr₀.₈Hf₀.₂O₁.₂", "formula": "Hf9Sr36O54", "method": "Quenched from the melt with the learned potential PET-MAD, which also gave the vibrations, and relaxed with its cell in r²SCAN (our DFT code). The gap with vibrations is from one snapshot, so its difference from the gap at rest is noisy. A gap is at Γ. It passes over one filled level for every 20 anions, and up to as many empty ones that are spread over fewer than ten atoms. Our DFT code is version 0.2.0, and VASP is version 6.6.1, in our patched build r10. PET-MAD gives forces in two ways, as the gradient of its energy and by a quicker direct prediction, which needn't agree with it. This cell was quenched with the gradient, and the glasses in the method's own check against measurements with the direct forces. The optical permittivity is from r²SCAN in VASP.", "check_against_measurements": {"summary": "Barriers for holes were compared with 18 photoemission values from three groups, mostly of simple oxides on GaN. A change of insulator within one group's values was 0.63 eV off, against 1.03 eV for predicting no change, but among the metal oxides alone it was hardly better than predicting no change. Barriers for electrons failed the same check (1.6 eV off, no better than no change), and oxynitrides, the interface's own dipole and the other properties are unchecked.", "properties": {"barrier for holes": {"bar": "missed, with an error in a change of 0.63 eV, where 0.5 was allowed and predicting no change gives 1.03", "least_change_taken_as_resolved": "0.65 eV"}}, "failed": {"barrier for electrons": "an error in a change of 1.63 eV, against a bar of 0.50 and 1.60 for predicting no change"}}, "known_limit": "Against 12 measured cases on GaN and SiC, ten of this method's conduction edges were within about 0.8 eV, as often high as low. MgO's was about 3 eV too low, and that of an oxide of Al and Ti 1.5 eV too high. So a change in the barrier for electrons between insulators was no better than predicting none.", "caveats": ["By our own rule, a cell is partly crystallised if its cations' strongest Bragg peak is over half a perfect crystal's. Glassy ones have 0.15 to 0.4 of it, and some lie between.", "The hybrid's gaps of these glasses can miss those of real films by about 2 eV either way. Silica's is 9.9 eV against a measured 8.9 (Afanas'ev and Stesmans, 2000), and MgO's barriers on GaN are 2.3 eV for holes and 0.1 for electrons, against a measured 1.2 and 2.8 (Supardan and colleagues, 2019)."], "quench_ps": 13.8, "partly_crystallised": false, "density_g_cm3": 5.212, "optical_permittivity_zz": 3.344, "gap_ev": {"r2scan": 2.878, "hse06": 3.821, "dielectric_dependent_pbe0": 4.966, "dielectric_dependent_pbe0_with_vibrations": 4.748}, "cations": {"Hf": {"anions_around": 5.333, "median_bond_angstrom": 2.054}, "Sr": {"anions_around": 5.5, "median_bond_angstrom": 2.515}}, "largest_force_left_ev_angstrom": 0.025, "structure_from_learned_potential": {"lattice_angstrom": [[12.171, 0.0, 0.0], [0.0, 12.171, 0.0], [0.0, 0.0, 12.171]], "sites_fractional": [["O", 0.4338, 0.626, 0.5508], ["Hf", 0.5045, 0.245, 0.7515], ["Sr", 0.7323, 0.0965, 0.218], ["O", 0.1023, 0.1486, 0.8486], ["O", 0.0925, 0.3563, 0.7375], ["Sr", 0.0488, 0.2263, 0.2287], ["O", 0.5449, 0.8292, 0.4854], ["Hf", 0.2641, 0.3928, 0.2764], ["Sr", 0.9949, 0.9011, 0.7368], ["O", 0.5891, 0.2857, 0.8844], ["Sr", 0.7339, 0.7631, 0.7868], ["O", 0.6554, 0.3248, 0.4464], ["Sr", 0.465, 0.5909, 0.2319], ["O", 0.2751, 0.3886, 0.4626], ["O", 0.353, 0.2684, 0.8455], ["Sr", 0.3011, 0.1545, 0.4637], ["O", 0.8563, 0.9199, 0.8751], ["O", 0.9689, 0.2721, 0.0481], ["Sr", 0.0788, 0.6204, 0.3019], ["O", 0.1262, 0.0343, 0.1256], ["Sr", 0.4471, 0.3597, 0.0158], ["Sr", 0.9584, 0.7439, 0.0106], ["O", 0.3397, 0.9877, 0.0126], ["O", 0.6174, 0.9524, 0.1032], ["Sr", 0.6183, 0.3615, 0.258], ["O", 0.6011, 0.2257, 0.1249], ["O", 0.4875, 0.0795, 0.7828], ["O", 0.7805, 0.1212, 0.5327], ["Sr", 0.9645, 0.5035, 0.802], ["Sr", 0.9814, 0.0714, 0.9835], ["Hf", 0.932, 0.0963, 0.4932], ["Sr", 0.7624, 0.0766, 0.753], ["O", 0.28, 0.759, 0.9776], ["O", 0.1401, 0.8049, 0.1701], ["O", 0.9524, 0.937, 0.4747], ["O", 0.09, 0.4163, 0.2812], ["O", 0.6205, 0.0749, 0.3857], ["Sr", 0.5482, 0.0992, 0.9827], ["O", 0.9674, 0.7052, 0.753], ["O", 0.7524, 0.7246, 0.4582], ["O", 0.9322, 0.6542, 0.1754], ["Sr", 0.7874, 0.612, 0.2967], ["Hf", 0.6223, 0.1847, 0.5128], ["O", 0.7527, 0.4591, 0.1566], ["Sr", 0.4971, 0.8984, 0.6837], ["Sr", 0.8472, 0.363, 0.476], ["Hf", 0.7586, 0.9244, 0.0157], ["O", 0.4669, 0.2112, 0.5639], ["Sr", 0.4702, 0.6053, 0.763], ["Sr", 0.2891, 0.076, 0.8245], ["O", 0.9296, 0.5346, 0.413], ["Sr", 0.1433, 0.324, 0.9444], ["O", 0.2362, 0.5683, 0.6903], ["O", 0.8687, 0.4611, 0.6334], ["Sr", 0.0899, 0.4288, 0.4957], ["Sr", 0.2765, 0.8035, 0.3155], ["O", 0.6574, 0.2313, 0.6742], ["O", 0.955, 0.0842, 0.6711], ["O", 0.4316, 0.3947, 0.2782], ["O", 0.8698, 0.9467, 0.1278], ["Sr", 0.4731, 0.8071, 0.0148], ["Sr", 0.5142, 0.9231, 0.3072], ["O", 0.2191, 0.1571, 0.6457], ["Sr", 0.2851, 0.3732, 0.6801], ["O", 0.6487, 0.6214, 0.6543], ["Hf", 0.074, 0.1998, 0.6943], ["O", 0.019, 0.2399, 0.5227], ["Sr", 0.6975, 0.4302, 0.7228], ["Hf", 0.2025, 0.8923, 0.0412], ["Sr", 0.6819, 0.5761, 0.0138], ["Hf", 0.2814, 0.6773, 0.5809], ["Sr", 0.7596, 0.2972, 0.9979], ["Sr", 0.894, 0.6466, 0.5685], ["O", 0.4839, 0.4089, 0.6986], ["O", 0.3341, 0.9939, 0.3358], ["O", 0.0818, 0.5524, 0.9638], ["Sr", 0.2539, 0.5841, 0.0637], ["Sr", 0.9537, 0.4676, 0.1119], ["O", 0.4784, 0.5544, 0.025], ["O", 0.2631, 0.371, 0.1015], ["Sr", 0.0066, 0.9324, 0.265], ["O", 0.0981, 0.89, 0.9174], ["O", 0.7503, 0.0906, 0.9658], ["O", 0.1738, 0.6987, 0.4633], ["O", 0.2693, 0.5666, 0.257], ["Hf", 0.6002, 0.6764, 0.5055], ["Sr", 0.7349, 0.9177, 0.487], ["O", 0.7468, 0.7601, 0.9959], ["O", 0.2934, 0.8013, 0.6808], ["O", 0.2307, 0.2287, 0.2963], ["Sr", 0.3088, 0.1039, 0.1783], ["O", 0.7914, 0.4716, 0.8944], ["O", 0.5961, 0.567, 0.3821], ["Sr", 0.4698, 0.427, 0.4853], ["Sr", 0.1676, 0.7059, 0.8241], ["O", 0.9149, 0.1194, 0.3274], ["O", 0.6968, 0.9159, 0.6717], ["O", 0.4336, 0.7765, 0.2087], ["O", 0.5405, 0.773, 0.8293]]}, "structure_after_r2scan": {"lattice_angstrom": [[12.946, -0.098, -0.041], [-0.098, 12.3, -0.213], [-0.041, -0.213, 11.258]], "sites_fractional": [["O", 0.4434, 0.6079, 0.5143], ["Hf", 0.5064, 0.2502, 0.7668], ["Sr", 0.7529, 0.0932, 0.2254], ["O", 0.1166, 0.1665, 0.8741], ["O", 0.0957, 0.3617, 0.7427], ["Sr", 0.0626, 0.2121, 0.2577], ["O", 0.5596, 0.8179, 0.4662], ["Hf", 0.2662, 0.4071, 0.2846], ["Sr", 0.9759, 0.8908, 0.7234], ["O", 0.5786, 0.2941, 0.9166], ["Sr", 0.7124, 0.7701, 0.7626], ["O", 0.6626, 0.3253, 0.456], ["Sr", 0.4535, 0.6102, 0.2444], ["O", 0.2803, 0.4194, 0.4816], ["O", 0.362, 0.2753, 0.8609], ["Sr", 0.3165, 0.1617, 0.4715], ["O", 0.8415, 0.9132, 0.8569], ["O", 0.967, 0.2675, 0.0785], ["Sr", 0.0747, 0.6174, 0.3057], ["O", 0.1267, 0.0226, 0.1369], ["Sr", 0.4339, 0.3899, 0.0251], ["Sr", 0.9537, 0.7351, 0.9993], ["O", 0.3234, 0.9758, 0.008], ["O", 0.6214, 0.9401, 0.1015], ["Sr", 0.619, 0.3841, 0.2575], ["O", 0.6425, 0.2224, 0.1542], ["O", 0.4786, 0.0881, 0.7935], ["O", 0.7942, 0.1439, 0.5345], ["Sr", 0.9591, 0.4995, 0.8086], ["Sr", 0.9844, 0.0687, 0.9873], ["Hf", 0.9333, 0.092, 0.5052], ["Sr", 0.773, 0.0819, 0.7577], ["O", 0.2601, 0.7585, 0.9386], ["O", 0.1528, 0.7903, 0.1661], ["O", 0.942, 0.9298, 0.4991], ["O", 0.1052, 0.4136, 0.2872], ["O", 0.6342, 0.0601, 0.3954], ["Sr", 0.5666, 0.105, 0.0004], ["O", 0.9755, 0.694, 0.7541], ["O", 0.7545, 0.7143, 0.4882], ["O", 0.9374, 0.7178, 0.2167], ["Sr", 0.7854, 0.6313, 0.2843], ["Hf", 0.6325, 0.1817, 0.519], ["O", 0.7498, 0.4705, 0.1443], ["Sr", 0.5029, 0.9208, 0.6616], ["Sr", 0.8494, 0.3472, 0.4485], ["Hf", 0.7579, 0.9147, 0.0106], ["O", 0.4824, 0.2089, 0.5584], ["Sr", 0.4622, 0.6058, 0.7603], ["Sr", 0.2944, 0.0948, 0.8373], ["O", 0.9134, 0.5112, 0.3649], ["Sr", 0.1251, 0.3454, 0.978], ["O", 0.2817, 0.5722, 0.6932], ["O", 0.8834, 0.4509, 0.6154], ["Sr", 0.081, 0.4188, 0.512], ["Sr", 0.2781, 0.8275, 0.3403], ["O", 0.6553, 0.2251, 0.6951], ["O", 0.9636, 0.0916, 0.6958], ["O", 0.4283, 0.4065, 0.2659], ["O", 0.8689, 0.9429, 0.1224], ["Sr", 0.4502, 0.8071, 0.9971], ["Sr", 0.5158, 0.9283, 0.2957], ["O", 0.2213, 0.164, 0.6523], ["Sr", 0.288, 0.3797, 0.7035], ["O", 0.6323, 0.6041, 0.6603], ["Hf", 0.0841, 0.2019, 0.7073], ["O", 0.0318, 0.2231, 0.5165], ["Sr", 0.7051, 0.426, 0.6954], ["Hf", 0.1918, 0.8857, 0.0297], ["Sr", 0.6752, 0.5709, 0.9882], ["Hf", 0.2813, 0.609, 0.5161], ["Sr", 0.7575, 0.2984, 0.0005], ["Sr", 0.9163, 0.6319, 0.5514], ["O", 0.4827, 0.4041, 0.7056], ["O", 0.349, 0.0084, 0.345], ["O", 0.0532, 0.5438, 0.0056], ["Sr", 0.2281, 0.6166, 0.0712], ["Sr", 0.939, 0.4542, 0.1495], ["O", 0.4813, 0.5806, 0.0126], ["O", 0.2623, 0.4227, 0.1026], ["Sr", 0.9952, 0.9027, 0.2658], ["O", 0.0813, 0.8933, 0.9093], ["O", 0.7505, 0.085, 0.9733], ["O", 0.1158, 0.609, 0.5159], ["O", 0.2705, 0.5905, 0.3196], ["Hf", 0.6005, 0.6671, 0.5007], ["Sr", 0.7379, 0.9075, 0.4752], ["O", 0.7538, 0.7488, 0.9865], ["O", 0.2733, 0.7672, 0.5494], ["O", 0.2476, 0.2442, 0.2946], ["Sr", 0.2997, 0.0964, 0.1751], ["O", 0.7908, 0.4573, 0.8782], ["O", 0.6102, 0.5712, 0.3571], ["Sr", 0.4791, 0.414, 0.49], ["Sr", 0.1726, 0.7191, 0.7443], ["O", 0.9242, 0.1017, 0.3286], ["O", 0.6833, 0.9388, 0.6637], ["O", 0.409, 0.7872, 0.2041], ["O", 0.5297, 0.7888, 0.8033]]}, "run_times": ["r²SCAN and HSE06 on the channel's crystal in our DFT code (4 atoms): 11 s on 16 vCPUs (Intel Xeon).", "melt and quench of the insulator on the channel with PET-MAD, 10 runs (287 atoms): 746 to 2,207 s each on 16 vCPUs (AMD EPYC, Intel Xeon).", "r²SCAN relaxation of the stack in our DFT code, 10 runs (377 atoms): 591 to 1,157 s each on 16 vCPUs (AMD EPYC, Intel Xeon).", "melt, quench and vibrations of the glass with PET-MAD, on its energy's gradient, 6 runs (99 atoms): 3,194 to 3,495 s each on 4 vCPUs (AMD EPYC).", "r²SCAN relaxation of the glass in our DFT code, 6 runs (99 atoms): 120 to 532 s each on 16 vCPUs (AMD EPYC).", "levels of the glass in our DFT code, once with HSE06 and twice with dielectric-dependent PBE0, 6 runs (99 atoms): 328 to 472 s each on 16 vCPUs (AMD EPYC)."]}